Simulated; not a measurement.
{"film": "amorphous LaAlO₃", "guest": "Be", "charge": "+2", "method": "Plane-wave PAW DFT in our DFT code, at Γ, in fixed periodic cells with one added atom of the guest. Many starts were proposed by a learned potential, and r²SCAN found every structure here, with a cutoff of 330 eV, coarse grids and a held total spin. Energies are single points at those structures, with a free spin and the program's search for lower electronic states, in r²SCAN, r²SCAN+rVV10 and PBEsol at 570 eV, and in HSE06 and DD-PBE0 at 510 eV. (The cutoffs are smooth, and the program's warnings quote their upper ends, 10% higher.) Another method may prefer another site, spin or path than r²SCAN's. DD-PBE0 is PBE0 with 1/ε∞ of exact exchange, here 0.29. A full shell with a wide gap was tested for a magnetic state only in r²SCAN. There is no spin–orbit coupling, and no thermal or zero-point term. A cell's highest filled and lowest empty Kohn–Sham levels are given where they lie at the guest, shifted for its images, which can put them outside the gap.", "cells": "The film is modelled by 6 periodic cells, with no surface, which were chosen from 8 for a low energy and a wide gap. First the learned potential PET-MAD-S 1.6 quenched them from the melt at a median rate of about 60 K/ps, with springs to keep hot anions from pairing. r²SCAN, in an earlier build of our DFT code, then aged each by keeping whichever of over 100 local disturbances lowered it, and r²SCAN+rVV10 relaxed it to zero stress. This record uses 2 of them.", "check_against_measurements": "This film and charge haven't been checked. In the method's main check, which it missed, singly charged ions' barriers in SiO₂ and As₂Se₃ were about a quarter too low. Six looser comparisons were from 56% too low to 31% too high, and four disputed or doubtful measurements were missed by factors of 2 to 9.", "known_errors": "Cells' barriers scatter by a median 21% of their mean. A missed chain leaves a barrier too high, and a missed site too low. Searched twice as hard from another seed, 11 barriers under 2.8 eV moved by a mean of 7% (37% at worst). Higher ones are usually too high: 11 moved by a mean of 12% (39% at worst), mostly downwards. The RPA, at r²SCAN's structures, differed from 113 full shells' barriers by a mean of 4%, and VASP's r²SCAN from 14 barriers by 1%. In cells four times as large, 9 barriers at charge +1 moved by a mean of 1.4%, and 3 other saddles weren't found again. Real films have rarer and deeper traps, and other defects, than a few small cells do.", "film_alone": {"atoms_in_a_cell": {"Al": 21, "La": 21, "O": 63}, "density_g_per_cm3": 4.99, "r²SCAN_permittivity_at_Γ_as_a_median_of_three_cells": {"static": 16.14, "optical": 3.48}, "gap_at_Γ_eV": {"r²SCAN": 4.15, "r²SCAN+rVV10": 4.06, "PBEsol": 3.61, "HSE06": 5.2, "DD-PBE0": 6.3}}, "definitions": "A cell's barrier is the highest top on the lowest chain of hops found that takes the guest from its lowest site to a site at least 10 Å away, and counts from the lowest site. The search, in r²SCAN, pulled the guest from the low sites in many directions, ran elastic bands between some of them, converged the saddles that mattered, and relaxed to both sides of each. The other methods were run only at the first site and r²SCAN's one or two highest tops, so they can miss their own highest. It's that atom's own barrier, with no field and no other defect. The charge is the whole cell's, and the barrier has no correction for its images. The film's strain energy is that of its atoms as they stand, with the guest taken away, over the untouched film. Its lasting change compares the last site with the first, each emptied and relaxed. Two of the film's atoms count as bonded up to 0.33 Å over their covalent radii's sum, unless both are Si, Ge, B or P and they share two or more N, O or C neighbours. A bond is listed as broken or made only if their distance also changes by over 0.5 Å, and a metal's contacts with metals, Si or Ge aren't listed.", "this_charge's_mean_energy_over_the_stablest_at_mid-gap_eV": {"r²SCAN": 0.0, "HSE06": 0.0}, "mean_barrier_eV": {"r²SCAN": 2.24, "r²SCAN+rVV10": 2.22, "PBEsol": 2.1, "HSE06": 2.33, "DD-PBE0": 2.37}, "methods_spread_percent_of_r²SCAN's": 12, "methods_agree_on_the_cells'_order": false, "rates": {"about": "log₁₀ of the rate a second of such a move, from each method's mean barrier, with an assumed prefactor of 10¹³ a second, no field, and the film and the charge unchanged. An error of 0.2 eV is 1.5 powers of ten at 400 °C.", "100 °C": {"r²SCAN": -17.3, "r²SCAN+rVV10": -17.0, "PBEsol": -15.4, "HSE06": -18.5, "DD-PBE0": -19.0, "r²SCAN's_slowest_and_fastest_cells": [-17.8, -16.6]}, "400 °C": {"r²SCAN": -3.8, "r²SCAN+rVV10": -3.6, "PBEsol": -2.7, "HSE06": -4.4, "DD-PBE0": -4.7, "r²SCAN's_slowest_and_fastest_cells": [-4.1, -3.4]}}, "by_cell": {"cell 1": {"search": "4 paths that a learned potential proposed, 166 pulls and 9 bands met 120 sites and 32 converged saddles, in 8,022 force calls, of which the last 4,019 gained little or nothing.", "barrier_eV": {"r²SCAN": 2.19, "r²SCAN+rVV10": 2.2, "PBEsol": 2.13, "HSE06": 2.24, "DD-PBE0": 2.27}, "r²SCAN": {"lowest_site": {"film's_bonds_changed": {"broken": {"La–O": 3}, "made": {"La–O": 1}}, "neighbours_Å": "O 1.57, O 1.62, O 1.63, O 1.79", "guest's_Bader_charge_e": 1.74, "cell's_moment_μB": 0, "film's_strain_energy_eV": 3.94, "atoms_within_3.6_Å_of_the_guest_xyz": "O -0.74 -1.39 -0.07; O 0.10 0.49 1.54; O -0.38 1.19 -1.04; O 1.74 -0.03 -0.40; Al 1.83 0.14 1.38; Al 1.17 0.85 -1.81; Al -1.72 -1.56 -1.52; La -1.86 2.02 0.95; La -1.72 -1.32 2.32; O 2.21 -1.44 1.93; O -2.19 -0.18 -2.53; O 1.09 -0.09 -3.25; La 1.10 -3.22 -0.66"}, "highest_top": {"distance_from_the_lowest_site_Å": 7.9, "film's_bonds_changed_since_then": {"broken": {"Al–O": 2, "La–O": 8}, "made": {"La–O": 10}}, "neighbours_Å": "O 1.51, O 1.55, O 1.63, La 2.74, La 3.34", "guest's_Bader_charge_e": 1.74, "cell's_moment_μB": 0, "film's_strain_energy_eV": 4.66, "atoms_within_3.6_Å_of_the_guest_xyz": "O -0.78 1.19 -0.52; O -0.57 -1.42 0.22; O 1.55 -0.14 0.49; Al 1.07 -1.96 0.58; O 0.54 -0.77 -2.40; La 0.95 2.54 0.27; La -1.69 -0.82 -1.99; O -0.22 1.76 2.19; La -0.31 -0.34 3.31; O -2.61 -0.39 2.07; O 1.99 -2.67 -0.63; Al 3.05 0.33 1.44; O 1.17 -2.32 2.25; La -2.63 1.85 1.23; La 2.71 -0.82 -2.03"}, "hops": [{"top_eV": 1.69, "neighbours_at_the_top_Å": "O 1.48, O 1.56, O 1.78, Al 2.09", "next_site_eV": 0.17, "neighbours_there_Å": "O 1.54, O 1.56, O 1.56", "guest_moves_Å": 3.5, "film's_largest_move_Å": 0.9, "lesser_sites_passed": 2}, {"top_eV": 1.48, "neighbours_at_the_top_Å": "O 1.56, O 1.58, O 1.78, O 1.83, La 2.65, La 2.73", "next_site_eV": 0.64, "neighbours_there_Å": "O 1.51, O 1.52, O 1.54, La 2.71", "guest_moves_Å": 4.0, "film's_largest_move_Å": 0.9, "lesser_sites_passed": 3}, {"top_eV": 1.63, "neighbours_at_the_top_Å": "O 1.54, O 1.56, O 1.69", "next_site_eV": 0.49, "neighbours_there_Å": "O 1.60, O 1.63, O 1.64, O 1.78, La 2.69", "guest_moves_Å": 2.5, "film's_largest_move_Å": 1.3}, {"top_eV": 1.73, "neighbours_at_the_top_Å": "O 1.61, O 1.64, O 1.68, O 1.73, La 2.68", "next_site_eV": 0.87, "neighbours_there_Å": "O 1.61, O 1.64, O 1.67, O 1.74, La 2.68", "guest_moves_Å": 0.1, "film's_largest_move_Å": 2.6, "lesser_sites_passed": 3}, {"top_eV": 2.19, "neighbours_at_the_top_Å": "O 1.51, O 1.55, O 1.63, La 2.74, La 3.34", "next_site_eV": 0.31, "neighbours_there_Å": "O 1.55, O 1.61, O 1.72, O 1.73", "guest_moves_Å": 4.1, "film's_largest_move_Å": 1.5, "lesser_sites_passed": 1}, {"top_eV": 1.63, "neighbours_at_the_top_Å": "O 1.50, O 1.61, O 1.73, O 2.12", "next_site_eV": 1.39, "neighbours_there_Å": "O 1.48, O 1.58, O 1.60", "guest_moves_Å": 1.8, "film's_largest_move_Å": 1.2, "lesser_sites_passed": 1}], "film's_bonds_changed_at_the_end": {"broken": {"Al–O": 2, "La–O": 5}, "made": {"La–O": 8}}, "lasting_change_in_the_film_eV": 0.14}}, "cell 2": {"search": "17 paths that a learned potential proposed, 364 pulls and 14 bands met 192 sites and 58 converged saddles, in 16,827 force calls, of which the last 3,731 gained little or nothing. It had gone on from a lower site that was found after it first ended.", "barrier_eV": {"r²SCAN": 2.28, "r²SCAN+rVV10": 2.25, "PBEsol": 2.07, "HSE06": 2.42, "DD-PBE0": 2.47}, "r²SCAN": {"lowest_site": {"film's_bonds_changed": {"broken": {"La–O": 3}, "made": {"La–O": 4}}, "neighbours_Å": "O 1.51, O 1.52, O 1.57", "guest's_Bader_charge_e": 1.74, "cell's_moment_μB": 0, "film's_strain_energy_eV": 4.13, "atoms_within_3.6_Å_of_the_guest_xyz": "O 0.66 0.51 -1.26; O -0.13 -1.44 0.48; O -1.02 1.01 0.63; Al 0.79 -0.56 -2.63; Al -0.75 1.42 2.32; La -2.34 -1.29 1.02; La -1.18 2.20 -1.57; O 1.14 -2.17 -2.00; La 1.84 -2.57 0.71; O -2.96 -0.77 -1.20; O 2.34 -0.77 2.23; O -1.32 -0.07 3.13; O 2.87 1.78 0.45; O 3.32 -0.95 -0.21; Al 3.28 0.22 1.11; O 0.67 2.38 2.56"}, "highest_top": {"distance_from_the_lowest_site_Å": 7.9, "film's_bonds_changed_since_then": {"broken": {"La–O": 5}, "made": {"Al–O": 1, "La–O": 6}}, "neighbours_Å": "O 1.51, O 1.62, O 1.65", "guest's_Bader_charge_e": 1.74, "cell's_moment_μB": 0, "film's_strain_energy_eV": 4.83, "atoms_within_3.6_Å_of_the_guest_xyz": "O 0.52 0.54 -1.31; O -0.99 -1.28 -0.04; O 1.03 -0.60 1.15; O -0.86 1.80 1.02; Al -0.22 -1.83 1.45; La 2.74 0.37 -0.08; La -2.67 0.20 1.12; La -0.63 -1.57 -2.40; O -2.62 0.70 -1.22; O -1.14 -0.88 2.61; La -1.24 2.60 -1.34; La 0.43 0.89 3.07; O 2.03 2.26 1.54"}, "hops": [{"top_eV": 1.0, "neighbours_at_the_top_Å": "O 1.46, O 1.47", "next_site_eV": 0.29, "neighbours_there_Å": "O 1.57, O 1.58, O 1.70, O 1.79", "guest_moves_Å": 1.6, "film's_largest_move_Å": 0.6}, {"top_eV": 1.04, "neighbours_at_the_top_Å": "O 1.52, O 1.55, O 1.58", "next_site_eV": 0.8, "neighbours_there_Å": "O 1.55, O 1.60, O 1.62, O 1.81", "guest_moves_Å": 2.7, "film's_largest_move_Å": 2.0, "lesser_sites_passed": 4}, {"top_eV": 1.29, "neighbours_at_the_top_Å": "O 1.49, O 1.56, O 1.62", "next_site_eV": 0.9, "neighbours_there_Å": "O 1.47, O 1.54, O 1.58", "guest_moves_Å": 0.5, "film's_largest_move_Å": 1.3}, {"top_eV": 1.69, "neighbours_at_the_top_Å": "O 1.50, O 1.61, O 1.65, O 2.12", "next_site_eV": 1.38, "neighbours_there_Å": "O 1.48, O 1.54, O 1.59", "guest_moves_Å": 2.8, "film's_largest_move_Å": 1.4, "lesser_sites_passed": 2}, {"top_eV": 1.89, "neighbours_at_the_top_Å": "O 1.52, O 1.68, O 1.69, O 1.98, La 2.62", "next_site_eV": 0.45, "neighbours_there_Å": "O 1.59, O 1.66, O 1.67, O 1.79", "guest_moves_Å": 1.9, "film's_largest_move_Å": 1.1, "lesser_sites_passed": 1}, {"top_eV": 2.28, "neighbours_at_the_top_Å": "O 1.51, O 1.62, O 1.65", "next_site_eV": 1.19, "neighbours_there_Å": "O 1.50, O 1.58, O 1.59", "guest_moves_Å": 5.0, "film's_largest_move_Å": 1.4, "lesser_sites_passed": 5}], "film's_bonds_changed_at_the_end": {"broken": {"La–O": 3}, "made": {"La–O": 3}}, "lasting_change_in_the_film_eV": 0.0}}}, "run_times": ["further relaxations at one charge, in r²SCAN at the searches' cutoff, in our DFT code, 2 runs (106 atoms): 85 s each on one H100.", "a stretch of the search for hops, in r²SCAN at the searches' cutoff, in our DFT code, 6 runs (106 atoms): 333 to 541 s each on one H100.", "searches for saddles and their ends with a learned potential, and not DFT, 6 runs (106 atoms): 198 to 536 s each on one shared H100.", "saddles from proposed paths, in r²SCAN at the searches' cutoff, in our DFT code, 3 runs (106 atoms): 111 to 207 s each on one H100.", "bands that could complete a lower chain, in r²SCAN at the searches' cutoff, in our DFT code, 2 runs (106 atoms): 28 to 73 s each on one H100.", "single points in r²SCAN, with the search for lower states, in our DFT code, 8 runs (105 to 106 atoms): 133 to 517 s each on 8 vCPUs (AMD EPYC 9755).", "single points in r²SCAN, then r²SCAN+rVV10, then PBEsol, with the search for lower states, in our DFT code, 4 runs (106 atoms): 102 to 122 s each on 8 vCPUs (AMD EPYC 9755).", "single points in HSE06, then DD-PBE0, with the search for lower states, in our DFT code, 4 runs (106 atoms): 16 to 35 s each on one H100.", "relaxations of the film with the guest taken out, in r²SCAN at the searches' cutoff, in our DFT code, 3 runs (105 atoms): 253 to 1,073 s each on 4 vCPUs (AMD EPYC 9755)."]}